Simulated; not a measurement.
{"formula": "ZnMoN2", "space_group": "P6_3mc", "property": "band gap's change with temperature", "method": {"name": "the non-adiabatic theory of Allen, Heine and Cardona, with r²SCAN's electrons and harmonic phonons from displaced atoms in a supercell", "program": "VASP 6.6.1, with our DFT code for the Born charges and the electronic permittivity; phonopy 4.13.0 to test the phonons; and our own scripts for the force constants, the longest polar waves and Fröhlich's estimate", "known_error": "In our tests on tetrahedral group IV, III–V and II–VI semiconductors, 12 slopes near 300 K were typically 12% off measurement, mostly too gentle, and 15 zero-point shifts 40% off (most against the values in Miglio et al., arXiv:2011.12765), mostly too large in size, but other crystals may err far more: in LiH the method missed nearly all of the gap's measured fall from 0 to 300 K."}, "notes": ["The phonons were calculated in one supercell, of 96 atoms and with one wave vector for its electrons, and interpolated to a mesh of 26×26×8, with a correction for longer polar waves.", "The interpolation has the atoms' dipoles but not their quadrupoles, which overstates the piezoelectric coupling to sound, and can steepen the gap's fall by a few hundredths of a meV/K.", "Each shift, and each change of the cell, is from the static crystal, whose atoms are at rest. A band edge's shift is positive upward in energy. The edges' wave vectors are the ground state's, and a real or warm crystal may order its valleys otherwise. Excitons, spin–orbit coupling and the phonons' anharmonicity are left out.", "Fröhlich's binding, αħω, is what the field of the polar phonons alone would give a carrier at its band edge, and is only for comparison. Its mass is the square of the mean of √m over directions and over the edge's bands, a polar phonon's energy from the edge.", "A band edge's k is in the reciprocal vectors of the cell that is given."], "caution": "Some of these results are doubtful; see the notes after them.", "structure": {"cell": {"a": 2.915, "c": 11.409}, "sites": [["Zn", "2b", "1/3", "2/3", 0], ["Mo", "2b", "1/3", "2/3", 0.2294], ["N", "2b", "1/3", "2/3", 0.6125], ["N", "2b", "1/3", "2/3", 0.8355]], "relaxed_in": "r²SCAN", "starting_structure": "a calculated one from the Materials Project"}, "values": {"slope_at_300_K_meV_per_K": null, "zero_point_shift_meV": null, "shift_at_300_K_meV": null}, "ground_state": {"method": "r²SCAN", "program": "our DFT code", "energy_above_hull_meV_per_atom": 8, "band_gap_eV": 0.07, "magnetic_order": "none"}, "notes_on_the_results": {"notes": ["No value is given.", "In VASP's runs for the vibrations its gap is only 0.07 eV, which is under the 0.2 eV from which we trust the theory.", "The run's numbers follow all the same, and may be far off.", "At a fixed lattice, zero-point motion moves the valence edge (at Γ) by +7 meV and the conduction edge (at a point near k = (0.16, 0.16, 0)) by −37, and so the gap by −43.", "At 300 K these are +3, −62 and −65 meV.", "For comparison, the long-range field of polar phonons alone would bind a hole by 12 meV (α = 0.5, with ⟨√m⟩² = 0.57 electron masses), and an electron by 10 meV (α = 0.45, with ⟨√m⟩² = 0.44 electron masses).", "That is Fröhlich's αħω, with ε∞ = 13.0, ε₀ = 19.8 and a mean polar phonon of 23 meV.", "The phonons' mean energy is 50 meV.", "The atoms' root mean square displacements along one axis at 0 and 300 K are, in pm: N 4.8 and 5.9; Zn 4.2 and 8.0; Mo 2.7 and 4.2.", "The thermal expansion is left out, as the static cell or an expanded one came out with no gap.", "Without the expansion there are no totals.", "At a fixed lattice, the gap changes by −0.106 meV/K near 300 K.", "None of these shifts is settled.", "Halving that mesh moves the shifts at 0 and 300 K by 8 and 1 meV, and the slope by 0.03 meV/K.", "The gap is narrower than any on which the supercell's one wave vector has been tested, so that may screen the vibrations wrongly.", "In VASP's runs for the vibrations, the gap between the wave vectors of the ground state's edges is 0.07 eV before any shift.", "The remaining notes are on the crystal's structure and ground state.", "In r²SCAN, a gap as narrow as this crystal's is often half the real one, or less."]}, "run_times": {"this_property": ["Our DFT code, r²SCAN single point, 8 runs (8 atoms): from 8 s (363 k-points) to 16 s (1,445 k-points) on 4 vCPUs (AMD EPYC), summing to 1.9 min.", "Our DFT code, r²SCAN DFPT permittivity and Born charges with their ground state (8 atoms, 363 k-points, further k-points of its own for the field's response): 15 s on 16 vCPUs (AMD EPYC).", "The learned potential PET-OMAD, relaxation, and quasi-harmonic phonons in supercells (8-atom unit cell): 2.1 min on 4 vCPUs (AMD EPYC).", "Our DFT code, r²SCAN single point with band energies, 8 runs (8 atoms): from 7 s (363 k-points, bands at 1 k-point) to 19 s (676 k-points, bands at 219 k-points) on 4 vCPUs (AMD EPYC), summing to 2.0 min.", "The learned potential PET-MAD, relaxation, and quasi-harmonic phonons in supercells (8-atom unit cell): 3.3 min on 4 vCPUs (AMD EPYC)."]}}